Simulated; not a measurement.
{"formula": "CaPt2Al4", "space_group": "Pnma", "property": "orbital make-up of the electronic states", "method": {"name": "r²SCAN, with Löwdin's projections of the states", "program": "our DFT code", "known_error": "In our tests on 61 crystals, our DFT code and VASP agreed within 0.05 eV on a centre and 1 point on a share nine times in ten, but another choice of orbitals often changes a share by 10 to 60% of itself, and typically moves a centre by 0.1 eV, or by 0.3 for an early metal's d and 0.7 for a metal's p."}, "notes": ["Our DFT code projects the states on free atoms' orbitals, made orthogonal by Löwdin's method, and our own script averages over energy, so counts and shares are approximate.", "A shell's centre is the mean energy of the middle 80% of its filled states, over all its element's atoms, and its marks are the means around their 10% and 90% points. Its count includes its share of the bonds, so a formally empty shell has one too.", "Energies are from the Fermi level, and states are counted down to −12 eV, or −17 for Al 3p. A shell may have gaps between its marks, so its centre is a mean and needn't be a level. Weight in a distant band can pull a mark far out, and the centre too.", "Densities of states are of both spins, and are converged to about 5%, except beside narrow peaks and in dips. Those at the Fermi level are averaged over about 0.1 eV, so beside a steep edge they take in its tail.", "The rest of the states lies in shells that aren't named, such as most elements' outer s, or in no orbital, as between the atoms. Most metals' empty p shells aren't projected on, so their neighbours' counts and shares take in part of that weight.", "The empty d shell of Ca is projected on for the shares, and not for the counts.", "The d shell of Ca is wide enough to take in part of the neighbours' states, so its weight at the Fermi level can be too high.", "These states are calculated without spin–orbit coupling, which would split Pt 5d."], "structure": {"cell": {"a": 17.064, "b": 4.293, "c": 6.682}, "sites": [["Ca", "4c", 0.1413, 0.25, 0.0233], ["Pt", "4c", 0.2154, 0.25, 0.5391], ["Pt", "4c", 0.4634, 0.25, 0.7487], ["Al", "4c", 0.0686, 0.25, 0.4832], ["Al", "4c", 0.3056, 0.25, 0.2375], ["Al", "4c", 0.3145, 0.25, 0.8349], ["Al", "4c", 0.4663, 0.25, 0.3529]], "relaxed_in": "r²SCAN", "starting_structure": "a calculated one from the Alexandria database"}, "values": {"filled_shells": {"Pt 5d": {"electrons_per_atom": 9.1, "centre_eV": -4.16, "lower_mark_eV": -5.6, "upper_mark_eV": -2.6}, "Al 3p": {"electrons_per_atom": 2.2, "centre_eV": -3.44, "lower_mark_eV": -7.4, "upper_mark_eV": -0.5}}, "states_at_the_fermi_level_per_eV_per_atom": 0.35, "mean_states_per_eV_per_atom_in_ranges_from_the_fermi_level": {"−1.5 to 0 eV": 0.42, "−0.3 to 0 eV": 0.38, "0 to 0.3 eV": 0.37, "0 to 1.5 eV": 0.31}, "shares_at_the_fermi_level_percent": {"Al 3p": 55, "Ca 3d": 16, "Pt 5d": 14, "the rest": 16}, "states_at_the_fermi_level_per_eV_per_atom_of_its_element": {"Ca 3d": 0.38, "Pt 5d": 0.17, "Al 3p": 0.34}}, "ground_state": {"method": "r²SCAN", "program": "our DFT code", "energy_above_hull_meV_per_atom": 55, "magnetic_order": "none"}, "notes_on_the_results": {"notes": ["Within 1.5 eV of the Fermi level the density of states, per eV and atom and averaged over about 0.1 eV, is highest (0.49) at −0.65 eV. Within 1.5 eV of the Fermi level it is lowest (0.17) at the upper end of that range."]}, "run_times": {"this_property": ["Our DFT code, r²SCAN single point with density of states, 2 runs (28 atoms, 144 k-points, 600-point k-mesh for the density of states): 84 s to 2.5 min each on 16 vCPUs (Intel Xeon).", "Of these, the runs added for the analysis of the shells (methods run: r²SCAN) used 22 vCPU-minutes.", "Of these, the runs added for the analysis of the Fermi level (methods run: r²SCAN) used 39 vCPU-minutes.", "A calculation may also rest on runs that weren't added for it."]}}